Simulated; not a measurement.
{"formula": "FeAl2O4", "space_group": "Fd-3m", "property": "the elastic constants, and the bulk, shear and Young's moduli", "method": {"name": "small strains, starting from the crystal as relaxed in r²SCAN+rVV10", "program": "our DFT code", "run_in": "r²SCAN+rVV10", "as_run": ["Our DFT code strained the relaxed crystal, in r²SCAN+rVV10."], "in_general": "The cell is strained slightly along each independent direction, its atoms are relaxed, and the elastic constants are read from the stresses, in the ground state's own method and magnetic order. The moduli are Hill's means for a dense polycrystal at 0 K. They say how a perfect crystal gives at first, and nothing of when it yields or breaks. Our DFT code, VASP or ABINIT gives the forces and stresses, and our own scripts fit the constants to them. Outside our DFT code they also relax the atoms, and they correct VASP's stress for its cutoff."}, "notes": ["Our DFT code strained the relaxed crystal, in r²SCAN+rVV10."], "structure": {"origin_choice": 2, "cell": {"a": 8.118}, "sites": [["Fe", "8a", 0.125, 0.125, 0.125], ["Al", "16d", 0.5, 0.5, 0.5], ["O", "32e", 0.2651, 0.2651, 0.2651]], "relaxed_in": "r²SCAN+rVV10", "starting_structure": "a calculated one from the Materials Project"}, "values": {"bulk_modulus_in_GPa": 211, "shear_modulus_in_GPa": 83, "Young's_modulus_in_GPa": 220}, "notes_on_the_results": {"notes": ["Elastic constants in GPa (atoms relaxed under strains of about 1%, averaged over magnetic domains): C₁₁ = 279, C₁₂ = 178, C₄₄ = 115.", "A polycrystal, by Hill's mean: bulk modulus 211 GPa, shear modulus 82.8 GPa, Young's modulus 220 GPa, Poisson's ratio 0.33."]}, "run_times": {"this_calculation": ["Our DFT code, r²SCAN+rVV10 relaxation in a fixed cell for the elastic constants, 6 runs (14 atoms, 400 k-points, spin-polarised): from 68 s (1 step) to 3.6 min (6 steps) on 16 vCPUs, summing to 14 min.", "Our DFT code, r²SCAN+rVV10 single point for the elastic constants (14 atoms, 400 k-points, spin-polarised): 11 s on 16 vCPUs (AMD EPYC).", "Together these used 3.9 vCPU-hours."]}}